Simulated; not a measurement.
{"formula": "AuGaTe2", "space_group": "Pna2_1", "property": "Bader charges", "method": {"name": "r²SCAN+rVV10, with Bader's analysis of the density", "program": "our DFT code", "known_error": "In our tests on over 100 crystals, our DFT code's and VASP's mean charges of an element differed by 0.01 e in the median, and by about 0.3 e at most, in perchlorates, where our DFT code's match a calculation with all the electrons."}, "notes": ["A Bader charge is not an oxidation state: in a salt it's usually smaller, and in an alloy it also counts how the atoms share the space.", "Our own script averages the atoms' charges, and gives any maximum of the density on a bond between two like atoms of a non-metal or metalloid to those atoms.", "Electrons between the atoms, as in an electride, count as an atom's unless the density has a maximum there.", "The values leave out spin–orbit coupling."], "caution": "The crystal's structure or ground state is in some doubt; see the notes after the results.", "values": {"mean_charges_e": {"Au": -0.24, "Ga": 0.68, "Te": -0.22}, "mean_basin_volumes_Å3": {"Au": 28.8, "Ga": 18.3, "Te": 35.4}}, "structure": {"cell": {"a": 7.514, "b": 8.726, "c": 7.2}, "sites": [["Au", "4a", 0.1008, 0.1315, 0], ["Ga", "4a", 0.0769, 0.6289, 0.0164], ["Te", "4a", 0.0694, 0.6214, 0.6482], ["Te", "4a", 0.088, 0.1216, 0.6277]], "relaxed_in": "r²SCAN+rVV10", "starting_structure": "a calculated one from the Alexandria database"}, "ground_state": {"method": "r²SCAN+rVV10", "program": "our DFT code", "energy_above_hull_meV_per_atom": 43, "magnetic_order": "none"}, "notes_on_the_results": {"notes": ["The remaining notes are on the crystal's structure and ground state.", "Another structure of this formula, one built by analogy with a form of AuAlTe₂, in space group Ibam, lies 40 meV per atom below the crystal.", "The ground state's bands, in r²SCAN+rVV10, touch or overlap only slightly, and that functional can close a real gap."]}, "run_times": {"this_property": ["Our DFT code, r²SCAN+rVV10 single point with Bader charges (16 atoms, 200 k-points): 56 s on 16 vCPUs (Intel Xeon)."]}}